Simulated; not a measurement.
{"step": "SiH3CH3* → SiH2CH3* + H*", "covered_by": "acac*, 5 in the cell, or 3.4 a nm²", "abbreviations": {"acac": "acetylacetonate, C5H7O2"}, "face": "CoSi₂(111)", "about": "Part of a network of reactions for the thermal atomic layer deposition of CoSi2 on itself. The slab was cut from the crystal at rev-vdW-DF2's lattice (a = 5.349 Å), and is 10.7 Å thick, with its lowest 50% of atoms held and Si outermost. In rev-vdW-DF2 it had the lowest surface energy of 18 endings of 9 low-index faces that aren't polar, each in its smallest cell, at chemical potentials midway between those of the film's equilibria with its two neighbouring solids. In rev-vdW-DF2's tests of this slab with Cl, CO and an adatom, a finer k-mesh than the energies' moved an energy of adsorption by up to 0.02 eV (1.6%), a wider cell (where the site was the same) by 0.01 eV (1.2%), and more held layers by 0.09 eV (7.5%), where the percentages are of those energies' mean size.", "method": "Plane-wave PAW DFT in our DFT code. rev-vdW-DF2 made the structures and vibrations, from starts that learned potentials proposed, and r²SCAN+rVV10, optB88-vdW and RPBE are single points on those structures. optB88-vdW is close kin to rev-vdW-DF2, so their agreement shows little. RPBE has no dispersion, so it binds large fragments too weakly, to the slab and to each other. A star marks what is adsorbed. Energies are electronic, with no zero-point energy unless they say so. PET-MAD ran with D3 dispersion. The slab is Co48Si96, with its lowest 72 atoms held, in a cell of 1.49 nm² by 30 Å, with a dipole correction. Its k-mesh is 2×2 shifted for structures and 3×3 shifted for energies, which are extrapolated from a Gaussian smearing of 0.2 eV. Each energy had a search for lower electronic states. rev-vdW-DF2's also tested for a magnet, and the other methods have spin only where it found one. In a bond or a structure the slab's atoms are marked (s) and the layer's (l), and z is from the slab's highest atom under the layer alone. Atoms count as bonded within 1.22 times the sum of their covalent radii plus 0.1 Å, and hollows of different stacking aren't told apart. Wavenumbers are with the slab held still, so by the reduced mass the stretch of a bond to one of its atoms is too low, by up to about half where that atom is much the lighter. The layer is held still too, so the stretch of a heavy atom's bond to one of its light atoms can be several times too low. The layer's copies are spectators, and whatever the equation names is added to them. Every structure has that same count, which stay whole on the slab but are arranged anew, and its energy is taken against the layer alone, as its own search arranged it, which needn't be the lowest way. What is added can squeeze the spectators into the rest of a small cell, which can cost more than on a wide face at this coverage. Only a metal atom that is added, bare or in a complex, may bond to spectators, and not if one of its ligands is their like. Any other bond to one counts as another species, and so as another step. Whether such a layer would form, or last at a process's temperature, isn't tested here. Each reactant and product is at its lowest found, in a cell of its own with the whole layer. But SiH3CH3* was sought by landing the free molecule, so a lower form may lie behind a barrier. A path may pass through such a form, and the values still count from the given one.", "the_layer_alone_in_rev-vdW-DF2": {"copies_by_their_bonds": {"O to 1 Si (×2)": 5}}, "search": "The learned potential PET-MAD began 18 scans and 40 guesses with the bonds half made, tried tops in 144 further arrangements of the spectators, and refined the lowest. DFT tried 3 of its lowest paths, and a lower one may exist. Moves between sites, of the spectators too, are taken to be faster than the step.", "known_errors": ["Against 15 barriers of small molecules on Ru, Rh, Ir and NiAl, derived from measurements (three are those of functionals that match molecular beams, one of them RPBE), the mean absolute error was 0.41 eV (46% of the mean size) in rev-vdW-DF2, 0.50 (55%) in r²SCAN+rVV10, 0.35 (39%) in optB88-vdW and 0.16 (18%) in RPBE. On average rev-vdW-DF2 put the 7 from the gas 0.56 eV (77%) too low, the 5 splittings on the surface 0.29 eV (31%) too low and the 3 recombinations 0.28 eV (22%) too high. In rev-vdW-DF2, 29 differences between them of over 0.2 eV (0.87 on average) were 58% off, and 86% had the right sign. So rev-vdW-DF2 missed our pass mark (0.2 eV and 25%, with differences under 50% off and 85% right in sign). RPBE met it. Trends between faces are barely tested. No measured case had a halogen, a precursor or a large ligand, or was on Mo or a silicide.", "That check is of clean faces. Among spectators only two values were checked, water's binding among O on Ru and CO's barrier to burning among O on Rh (with 0.44 of a layer, against the measured 0.5), and the mean absolute error was 0.18 eV (20% of the mean size) in rev-vdW-DF2, 0.33 (37%) in r²SCAN+rVV10, 0.18 (21%) in optB88-vdW and 0.27 (30%) in RPBE. These are too few for a pass.", "A lower arrangement may exist. A fragment that is no step's reactant has seldom had such a start.", "Of 161 random states and tops on covered faces, a search twice as long from another seed found one lower by over 0.1 eV for 29 (18%), by 1.12 eV at most, and only a higher one for 25. It found one for 1 of the 2 that had none.", "In 14 random cases with no spin in the narrower cells, VASP's r²SCAN+rVV10 gave the saddles' heights over their two ends within 0.008 eV of this program's on average (1.0% of their mean size), and 0.04 eV at worst."], "outcome": "The top is a saddle that was converged on DFT's forces, with a negative curvature along its mode. DFT relaxations from its two sides gave the structures before and after it. Those could stop at 0.05 eV/Å, so either may be a shelf and no true minimum.", "top_above_the_reactants_eV": {"covered": {"rev-vdW-DF2": 0.96, "r²SCAN+rVV10": 1.37, "optB88-vdW": 0.71, "RPBE": 2.21, "range": "1.50 eV, 114% of their mean size (0.66 eV without RPBE)"}, "clean": {"r²SCAN+rVV10": 0.24, "optB88-vdW": 0.5, "RPBE": 0.54}}, "top_above_the_free_molecule_eV": {"covered": {"r²SCAN+rVV10": 0.4, "optB88-vdW": 0.97, "RPBE": 2.43, "signs": "agree"}, "clean": {"r²SCAN+rVV10": -0.04, "optB88-vdW": 0.16, "RPBE": 0.68}}, "top_above_the_products_eV": {"covered": {"r²SCAN+rVV10": 2.05, "optB88-vdW": 1.06, "RPBE": 0.96}, "clean": {"r²SCAN+rVV10": 1.47, "optB88-vdW": 1.29, "RPBE": 1.26}}, "reaction_energy_eV": {"covered": {"r²SCAN+rVV10": -0.68, "RPBE": 1.25, "signs": "differ, but only by RPBE's"}, "clean": {"rev-vdW-DF2": -0.95, "r²SCAN+rVV10": -1.23, "optB88-vdW": -0.78, "RPBE": -0.72}}, "rise_of_the_top_from_the_clean_face_eV": {"r²SCAN+rVV10": 0.44, "optB88-vdW": 0.82, "RPBE": 1.76, "signs": "agree"}, "rates": {"about": "By transition-state theory, at kT/h over the highest in free energy of the top and the two sides, with no tunnelling, diffusion or count of equivalent paths. Where two fragments meet, a constant is per site, and is to be multiplied by both coverages. The adsorbate's atoms vibrate harmonically on a rigid slab, with imaginary modes and those under 50 cm⁻¹ raised to that, which understates the entropy of what is loosely bound. They leave out the layer's own vibrations and the entropy of its arrangements.", "°C": [200, 300, 400], "forward": {"rev-vdW-DF2_zero_point_change_to_the_top_eV": -0.04, "rev-vdW-DF2_prefactor_over_the_top_at_300_°C_per_s": "5.6e+10", "log10_rate_constant_per_s": {"rev-vdW-DF2": [0.9, 2.6, 3.8], "r²SCAN+rVV10": [-3.4, -1.0, 0.8], "optB88-vdW": [3.6, 4.8, 5.7], "RPBE": [-12.4, -8.3, -5.5], "range": [16.0, 13.1, 11.2], "range_without_RPBE": [7.0, 5.8, 4.9]}}, "backward": {"rev-vdW-DF2_zero_point_change_to_the_top_eV": -0.05, "rev-vdW-DF2_prefactor_over_the_top_at_300_°C_per_s": "7.3e+12", "log10_rate_constant_per_s": {"rev-vdW-DF2": [-0.7, 1.7, 3.4], "r²SCAN+rVV10": [-8.5, -4.8, -2.1], "optB88-vdW": [2.0, 4.0, 5.3], "RPBE": [3.1, 4.8, 6.1], "range": [11.6, 9.6, 8.2], "range_without_RPBE": [10.5, 8.8, 7.4]}}, "from_the_gas": {"about": "Of an ideal gas that is trapped at every collision, and then either leaves or takes this step, on 15 sites a nm². It assumes a free way to where the path begins, which may be a ready hole in the layer, so the real chance may be orders of magnitude lower.", "collisions_per_site_and_s_at_10_Pa": [12000.0, 11000.0, 10000.0], "log10_chance_per_collision_if_the_way_in_is_free": {"rev-vdW-DF2": [-13.6, -11.9, -10.6], "r²SCAN+rVV10": [-8.6, -7.7, -7.1], "optB88-vdW": [-14.7, -12.8, -11.4], "RPBE": [-30.3, -25.6, -22.4], "range": [21.7, 17.9, 15.3], "range_without_RPBE": [6.1, 5.1, 4.3]}}}, "in_rev-vdW-DF2": {"apart": {"SiH3CH3*": "it lies clear of the slab", "SiH2CH3*": "Si to 1 Si", "H*": "H to 1 Co"}, "along_the_path": {"before": {"eV_against_the_top_on_the_structures_mesh": -0.46, "parting_Si5–H7_Å": 1.49, "bonded": "no bond to the slab"}, "top": {"eV_against_the_top_on_the_structures_mesh": 0.0, "parting_Si5–H7_Å": 1.73, "bonded": "Si to 1 Si; H to 1 Si"}, "after": {"eV_against_the_top_on_the_structures_mesh": -1.26, "parting_Si5–H7_Å": 2.72, "bonded": "Si to 1 Co and 1 Si; H to 1 Si"}}, "at_the_top": {"bonds_to_the_slab_Å": {"Si5–Si(s)": [2.6], "H7–Si(s)": [1.62]}, "own_bonds_Å": {"C1–H2": 1.1, "C1–H3": 1.11, "C1–H4": 1.09, "C1–Si5": 1.89, "Si5–H6": 1.47, "Si5–H7": 1.73, "Si5–H8": 1.53}, "bader_charges_e": {"C1": -0.71, "H2": 0.03, "H3": -0.02, "H4": 0.02, "Si5": 2.33, "H6": -0.62, "H7": -0.72, "H8": -0.66}, "work_function_eV": {"the_layer_alone": 2.62, "with_it": 2.62}, "wavenumbers_cm-1": "161i 108 123 147 173 271 294 440 561 652 699 801 824 951 974 1208 1374 1398 1570 1932 2278 2910 3042 3085", "to_the_nearest_spectators_Å": ["H4–H(l) 2.01", "H6–O(l) 2.26", "Si5–H(l) 2.93"], "structure_Å": "C1 0.00 0.00 2.84; H2 -0.23 -1.01 2.48; H3 0.03 0.02 3.94; H4 -0.81 0.65 2.49; Si5 1.66 0.57 2.15; H6 2.73 -0.44 2.08; H7 2.06 2.03 1.33; H8 2.17 1.46 3.30; Si(s) 2.00 1.57 -0.22; H(l) -2.29 1.97 2.19; O(l) 4.94 -0.40 1.62; H(l) 2.36 -1.40 4.21"}}, "notes": ["Some of the clean face's values are from a cell of another width.", "In optB88-vdW, RPBE the reactant lies above the free molecule at this structure, so barriers and rates from that state mean little there."], "notes_on_the_results": {"doubts": ["SiH3CH3*, with the layer, moves an atom of the slab by about 0.92 Å, so it doesn't simply lie on the face as that was cut.", "SiH2CH3*, with the layer, moves an atom of the slab by about 0.9 Å, so it doesn't simply lie on the face as that was cut.", "H*, with the layer, moves an atom of the slab by about 1.4 Å, so it doesn't simply lie on the face as that was cut."]}, "run_times": ["a search for a fragment's layers with the learned potential PET-MAD (270 atoms): 12,859 s on 16 vCPUs (AMD EPYC).", "anneals by molecular dynamics, and relaxations with a learned potential, and not DFT (214 atoms): 112 s on one shared H100.", "relaxations with a learned potential, and not DFT (214 atoms): 5 s on one shared H100.", "rev-vdW-DF2 relaxation of a slab in our DFT code, 5 runs (214 atoms): 598 to 832 s each on 16 vCPUs (AMD EPYC).", "rev-vdW-DF2 single point on a slab in our DFT code, with a search for lower electronic states, 3 runs (214 to 222 atoms): 415 to 589 s each on 32 vCPUs (AMD EPYC).", "a search for a fragment's poses with the learned potential PET-MAD (152 atoms): 346 s on 16 vCPUs (Intel Xeon).", "a search for a step's saddles with the learned potential PET-MAD, 2 runs (152 to 222 atoms): 3,395 to 9,157 s each on 16 vCPUs (AMD EPYC).", "a search for a fragment's poses among spectators with the learned potential PET-MAD (222 atoms): 1,704 s on 16 vCPUs (AMD EPYC).", "rev-vdW-DF2 search for a saddle and its ends in our DFT code, with the learned potential PET-MAD choosing the steps (222 atoms): 1,998 s on 16 vCPUs (AMD EPYC).", "r²SCAN+rVV10 single point on a slab in our DFT code, with a search for lower electronic states, 2 runs (214 to 222 atoms): 184 to 353 s each on 32 vCPUs (AMD EPYC, Intel Xeon).", "optB88-vdW single point on a slab in our DFT code, with a search for lower electronic states, 2 runs (214 to 222 atoms): 62 to 65 s each on 32 vCPUs (AMD EPYC).", "RPBE single point on a slab in our DFT code, with a search for lower electronic states, 2 runs (214 to 222 atoms): 56 to 63 s each on 32 vCPUs (AMD EPYC).", "rev-vdW-DF2 single point on a slab in our DFT code, with a search for lower electronic states (214 atoms): 122 s on 16 vCPUs (Intel Xeon).", "rev-vdW-DF2 force constants of an adsorbate by finite differences in our DFT code, 2 runs (222 atoms): 744 to 799 s each on 16 vCPUs (AMD EPYC)."]}